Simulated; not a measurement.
{"formula": "PuIr3B2", "space_group": "P6/mmm", "property": "Mössbauer parameters", "of": {"nucleus": "193Ir"}, "method": {"name": "r²SCAN", "program": "dft", "known_error": "These runs use the DFT code's usual PAW data, as the ground state did."}, "notes": ["The hyperfine field rests on the calculated magnetic order, leaves out its orbital and dipolar parts, which can be as large, and isn't given as a value. It has hardly been tested at this nucleus, and may be several times off.", "Spin–orbit coupling is left out, which can move the gradients at and beside Pu and Ir. In our tests it moved some heavy elements' by next to nothing, and Bi's in Bi₂Se₃ by over half.", "The gradients are those of the magnetic state, whose order, uneven filling of the orbitals or slight distortion can give a site a gradient or an asymmetry that the structure's symmetry forbids.", "A range runs over a site's atoms, which the magnetic state makes differ.", "The remaining notes are on the crystal's structure and ground state.", "A partly filled 5f shell has several states in r²SCAN, and a calculation can end in one that is up to 0.1 eV per atom above the lowest, with another gap and another ranking of the magnetic orders. In our tests, r²SCAN's volumes for metals with moments on plutonium ran from 6% too small to 10% too large.", "The ground state's moments on plutonium are the spins alone, without the orbital moments that spin–orbit coupling brings. The real moments on plutonium, and their order, may be quite different, and in many such metals they vanish.", "DFT can miss strong correlation in the 5f bands of plutonium, so the real states at the Fermi level may be quite different.", "r²SCAN can give a metal moments that are too large, or that the real one lacks, and can choose the wrong order."], "caution": "The crystal's structure or ground state is in some doubt; see the notes after the results.", "structure": {"cell": {"a": 5.68, "c": 2.893}, "sites": [["Pu", "1a", 0, 0, 0], ["Ir", "3g", 0.5, 0, 0.5], ["B", "2c", "1/3", "2/3", 0]], "relaxed_in": "r²SCAN", "starting_structure": "a calculated one from the Materials Project"}, "values": {"sites": {"Ir": {"isomer_shift_mm_per_s": -0.12, "quadrupole_splitting_mm_per_s": {"from": -0.71, "to": -0.52}, "Vzz_1e21_V_per_m2": {"from": -4.27, "to": -3.12}, "asymmetry": 0.69, "Vzz_axis": "along c", "contact_hyperfine_field_T": null}}}, "ground_state": {"method": "r²SCAN", "program": "dft", "energy_above_hull_meV_per_atom": 0, "magnetic_order": "antiferromagnetic"}, "notes_on_the_results": {"notes": ["The parameters are for atoms at rest. Velocities are for the γ ray of 73 keV. The splitting has the sign of eQVzz, for the ground level's tabulated quadrupole moment Q of +751 mb (Stone, IAEA, INDC(NDS)-0833, 2021).", "At Ir, a coarser mesh of k-points changes the quadrupole splitting by 0.05 mm/s.", "At Ir the calculation gives a contact hyperfine field of size 0.0 to 21.2 T.", "By Löwdin's projections in the DFT code, Ir's d orbitals hold 7.81 electrons, and dxy + dx²−y² − (dxz + dyz)/2 − dz² is +0.12, with z along the axis of Vzz. These counts move charge from anions to cations, so they compare only between sites with like neighbours, and to about 0.03 electron. A positive imbalance makes Vzz more positive, but uneven p orbitals, which aren't counted, often outweigh it.", "The isomer shift is against Ir metal, from the density at the nucleus by a straight line that is fitted to the measured shifts of 7 sites. So few sites make the known error itself unsure, and five of them are complex ions, which we calculated in salts of our own choice.", "The remaining notes are on the crystal's structure and ground state.", "Spin–orbit coupling takes the ground state's density of states at the Fermi level from 0.32 to 0.66 per eV per atom. So large a change may come from a sharp peak, and is then unreliable."]}, "run_times": {"this_property": ["r²SCAN single point with electric field gradients (12 atoms, 1,190 k-points, spin-polarised): 65 s on 16 vCPUs (Intel Xeon).", "r²SCAN single point with electric field gradients on a coarser k-mesh as a check (12 atoms, 560 k-points, spin-polarised): 3.4 min on 4 vCPUs (Intel Xeon).", "r²SCAN single point (12 atoms, 1,224 k-points, spin-polarised): 84 s on 16 vCPUs (AMD EPYC).", "Together these used 53 vCPU-minutes."]}}